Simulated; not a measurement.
{"series": "A radical breaks one of a surface atom's bonds (the etchant: H; the surface: α-quartz SiO₂(0001) with 9.7 F per nm²; the site: 1; the bond: to *O (a back bond); the atom's end groups: F₂; the atom's bonds to the solid: 2)", "what_changes": "the atom that the radical attacks", "about": "These values are gathered from the members' own records, and the series may have further members that aren't given here. A pair of members is compared in the methods that have both. The methods disagree on it if two put it in opposite orders, each by more than any stated margin, and it's otherwise too close to tell if one is within that margin. Signs are counted likewise. A percentage is null where the mean size is within the margin. Agreement between methods doesn't show that they're right.", "quantities": [{"quantity": "the adsorption energy, in eV", "methods_and_checks": [{"for": ["its neighbour"], "about": "Plane-wave PAW DFT on slabs in VASP 6.6.1, with no zero-point terms. A learned potential proposed the structures, r²SCAN+rVV10 converged them, and any other method is a single point on those. For five abstractions of H from silanes and germane by H or Br atoms in the gas, whose measured activation energies are 0.03 to 0.22 eV, r²SCAN+rVV10 and HSE06-D3(BJ) gave no barrier, and CCSD(T) on r²SCAN+rVV10's paths was 67% too low, so all missed our mark. The highest step of one atom's removal didn't predict the measured activation energies of eight whole etches of Si and SiO₂, and missed our mark. Three of those, all by halogens or their atoms, had a stage for which no path to a stable product was found, and the other five were off by 0.8 eV on average (about 80%). These checks, and any counts of repeated searches, are from calculations in our DFT code, another code. The quickest 26 of 28 steps that were searched afresh in both codes had the same sort of outcome, though in one a search found only a part of the path. Their r²SCAN+rVV10 barriers and other energies differed by a mean 0.018 eV (under 2%), and by at most 0.05 eV but for two reaction energies (0.13 and 0.28 eV), whose searches probably found different products. The other 2 weren't compared. RPBE has no dispersion term, so can put a state that dispersion binds, as it does a large adsorbed molecule, far too high. The methods' agreement is therefore also counted without it."}, {"for": ["the reacting one"], "about": "Plane-wave PAW DFT on slabs in VASP 6.6.1, with no zero-point terms. A learned potential proposed the structures, r²SCAN+rVV10 converged them, and any other method is a single point on those. For five abstractions of H from silanes and germane by H or Br atoms in the gas, whose measured activation energies are 0.03 to 0.22 eV, r²SCAN+rVV10 and HSE06-D3(BJ) gave no barrier, and CCSD(T) on r²SCAN+rVV10's paths was 67% too low, so all missed our mark. The highest step of one atom's removal didn't predict the measured activation energies of eight whole etches of Si and SiO₂, and missed our mark. Three of those, all by halogens or their atoms, had a stage for which no path to a stable product was found, and the other five were off by 0.8 eV on average (about 80%). These checks, and any counts of repeated searches, are from calculations in our DFT code, another code. The quickest 26 of 28 steps that were searched afresh in both codes had the same sort of outcome, though in one a search found only a part of the path. Their r²SCAN+rVV10 barriers and other energies differed by a mean 0.018 eV (under 2%), and by at most 0.05 eV but for two reaction energies (0.13 and 0.28 eV), whose searches probably found different products. The other 2 weren't compared. RPBE has no dispersion term, so can put a state that dispersion binds, as it does a large adsorbed molecule, far too high. The methods' agreement is therefore also counted without it. A value “on a cluster” is a hybrid's on the slab, corrected to the named method on a cluster that is cut from it, and so isn't independent of that hybrid's."}], "members": [{"member": "its neighbour", "note": "Its own record lists a doubt.", "r²SCAN+rVV10": -0.07, "HSE06-D3(BJ)": -0.02, "rev-vdW-DF2": -0.06, "RPBE": 0.07}, {"member": "the reacting one", "note": "Its own record lists a doubt.", "r²SCAN+rVV10": -0.06, "CCSD(T) on a cluster": -0.01, "HSE06-D3(BJ)": -0.02, "rev-vdW-DF2": -0.06, "RPBE": 0.05, "ωB97M-V on a cluster": 0.02}], "agreement": {"margin": 0.03, "all methods but RPBE and CCSD(T) on a cluster and ωB97M-V on a cluster": {"on_each_member's_sign": {"agree": 0, "disagree": 0, "too_close_to_tell": 2}, "on_each_pair's_order": {"agree": 0, "disagree": 0, "too_close_to_tell": 1}}, "all methods": {"on_each_member's_sign": {"agree": 0, "disagree": 2}, "on_each_pair's_order": {"agree": 0, "disagree": 0, "too_close_to_tell": 1}}, "HSE06-D3(BJ) against r²SCAN+rVV10": {"on_each_member's_sign": {"agree": 0, "disagree": 0, "too_close_to_tell": 2}, "on_each_pair's_order": {"agree": 0, "disagree": 0, "too_close_to_tell": 1}, "mean_difference": 0.045, "mean_absolute_difference_as_percent_of_the_mean_size": 69.2, "mean_absolute_difference_in_changes_between_members_as_percent_of_their_mean_size": null}, "rev-vdW-DF2 against r²SCAN+rVV10": {"on_each_member's_sign": {"agree": 2, "disagree": 0}, "on_each_pair's_order": {"agree": 0, "disagree": 0, "too_close_to_tell": 1}, "mean_difference": 0.005, "mean_absolute_difference_as_percent_of_the_mean_size": 7.7, "mean_absolute_difference_in_changes_between_members_as_percent_of_their_mean_size": null}, "RPBE against r²SCAN+rVV10": {"on_each_member's_sign": {"agree": 0, "disagree": 2}, "on_each_pair's_order": {"agree": 0, "disagree": 0, "too_close_to_tell": 1}, "mean_difference": 0.125, "mean_absolute_difference_as_percent_of_the_mean_size": 192.3, "mean_absolute_difference_in_changes_between_members_as_percent_of_their_mean_size": null}}}, {"quantity": "the reaction energy, in eV", "methods_and_checks": [{"for": ["its neighbour"], "about": "Plane-wave PAW DFT on slabs in VASP 6.6.1, with no zero-point terms. A learned potential proposed the structures, r²SCAN+rVV10 converged them, and any other method is a single point on those. For five abstractions of H from silanes and germane by H or Br atoms in the gas, whose measured activation energies are 0.03 to 0.22 eV, r²SCAN+rVV10 and HSE06-D3(BJ) gave no barrier, and CCSD(T) on r²SCAN+rVV10's paths was 67% too low, so all missed our mark. The highest step of one atom's removal didn't predict the measured activation energies of eight whole etches of Si and SiO₂, and missed our mark. Three of those, all by halogens or their atoms, had a stage for which no path to a stable product was found, and the other five were off by 0.8 eV on average (about 80%). These checks, and any counts of repeated searches, are from calculations in our DFT code, another code. The quickest 26 of 28 steps that were searched afresh in both codes had the same sort of outcome, though in one a search found only a part of the path. Their r²SCAN+rVV10 barriers and other energies differed by a mean 0.018 eV (under 2%), and by at most 0.05 eV but for two reaction energies (0.13 and 0.28 eV), whose searches probably found different products. The other 2 weren't compared. RPBE has no dispersion term, so can put a state that dispersion binds, as it does a large adsorbed molecule, far too high. The methods' agreement is therefore also counted without it."}, {"for": ["the reacting one"], "about": "Plane-wave PAW DFT on slabs in VASP 6.6.1, with no zero-point terms. A learned potential proposed the structures, r²SCAN+rVV10 converged them, and any other method is a single point on those. For five abstractions of H from silanes and germane by H or Br atoms in the gas, whose measured activation energies are 0.03 to 0.22 eV, r²SCAN+rVV10 and HSE06-D3(BJ) gave no barrier, and CCSD(T) on r²SCAN+rVV10's paths was 67% too low, so all missed our mark. The highest step of one atom's removal didn't predict the measured activation energies of eight whole etches of Si and SiO₂, and missed our mark. Three of those, all by halogens or their atoms, had a stage for which no path to a stable product was found, and the other five were off by 0.8 eV on average (about 80%). These checks, and any counts of repeated searches, are from calculations in our DFT code, another code. The quickest 26 of 28 steps that were searched afresh in both codes had the same sort of outcome, though in one a search found only a part of the path. Their r²SCAN+rVV10 barriers and other energies differed by a mean 0.018 eV (under 2%), and by at most 0.05 eV but for two reaction energies (0.13 and 0.28 eV), whose searches probably found different products. The other 2 weren't compared. RPBE has no dispersion term, so can put a state that dispersion binds, as it does a large adsorbed molecule, far too high. The methods' agreement is therefore also counted without it. A value “on a cluster” is a hybrid's on the slab, corrected to the named method on a cluster that is cut from it, and so isn't independent of that hybrid's."}], "members": [{"member": "its neighbour", "note": "Its own record lists a doubt.", "r²SCAN+rVV10": 0.59, "HSE06-D3(BJ)": 0.64, "rev-vdW-DF2": 0.4, "RPBE": 0.53}, {"member": "the reacting one", "note": "Its own record lists a doubt.", "r²SCAN+rVV10": 1.79, "CCSD(T) on a cluster": 2.06, "HSE06-D3(BJ)": 1.94, "rev-vdW-DF2": 1.67, "RPBE": 1.72, "ωB97M-V on a cluster": 1.94}], "agreement": {"margin": 0.03, "all methods but RPBE and CCSD(T) on a cluster and ωB97M-V on a cluster": {"on_each_member's_sign": {"agree": 2, "disagree": 0}, "on_each_pair's_order": {"agree": 1, "disagree": 0}}, "all methods": {"on_each_member's_sign": {"agree": 2, "disagree": 0}, "on_each_pair's_order": {"agree": 1, "disagree": 0}}, "HSE06-D3(BJ) against r²SCAN+rVV10": {"on_each_member's_sign": {"agree": 2, "disagree": 0}, "on_each_pair's_order": {"agree": 1, "disagree": 0}, "mean_difference": 0.1, "mean_absolute_difference_as_percent_of_the_mean_size": 8.4, "mean_absolute_difference_in_changes_between_members_as_percent_of_their_mean_size": 8.3}, "rev-vdW-DF2 against r²SCAN+rVV10": {"on_each_member's_sign": {"agree": 2, "disagree": 0}, "on_each_pair's_order": {"agree": 1, "disagree": 0}, "mean_difference": -0.155, "mean_absolute_difference_as_percent_of_the_mean_size": 13.0, "mean_absolute_difference_in_changes_between_members_as_percent_of_their_mean_size": 5.8}, "RPBE against r²SCAN+rVV10": {"on_each_member's_sign": {"agree": 2, "disagree": 0}, "on_each_pair's_order": {"agree": 1, "disagree": 0}, "mean_difference": -0.065, "mean_absolute_difference_as_percent_of_the_mean_size": 5.5, "mean_absolute_difference_in_changes_between_members_as_percent_of_their_mean_size": 0.8}}}]}